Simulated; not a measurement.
{"material": "amorphous As₂₀Sb₁₁Te₆₉", "nominal_atomic_percent": {"As": 20.0, "Sb": 11.0, "Te": 69.0}, "how_its_cells_were_made": "A learned potential (a NEP) cooled 6 melts of about 100 atoms (starting temperature 1200 K) at 0.7 K/ps, under 0.3 GPa, and another, PET-MAD, annealed them. VASP, in r²SCAN+rVV10 without spin, then relaxed each glass's atoms and volume at 0 K. The melts were cooled under a load, which was chosen to bring six trial glasses near their measured densities. So fast a quench leaves more disorder than a real glass has, and the composition may really crystallise or unmix.", "cell": "Number 6 of 6. One cell's values scatter about the glass's.", "atoms_in_the_cell": {"As": 21, "Sb": 11, "Te": 71}, "structure": {"method": "A learned potential's quench, last relaxed in r²SCAN+rVV10 by our DFT code.", "cubic_cell_side_angstrom": 15.268, "positions_angstrom": {"As": [[10.5, 13.37, 2.9], [10.4, 9.65, 8.67], [11.57, 8.06, 10.18], [1.75, 7.21, 6.59], [8.09, 9.77, 9.76], [13.61, 3.54, 13.62], [14.36, 2.25, 5.83], [4.51, 2.43, 9.32], [3.12, 10.79, 6.61], [0.97, 3.75, 8.77], [12.3, 1.44, 13.73], [8.1, 7.35, 9.54], [4.41, 9.02, 5.4], [2.17, 0.89, 6.91], [3.36, 4.59, 8.83], [10.03, 2.36, 13.81], [9.67, 7.02, 11.42], [0.62, 0.77, 14.84], [10.96, 14.49, 0.68], [1.34, 3.21, 6.4], [12.87, 12.05, 6.21]], "Sb": [[4.42, 2.77, 12.0], [5.48, 5.31, 6.57], [11.9, 4.81, 7.72], [9.87, 9.52, 0.41], [4.31, 1.88, 3.1], [3.45, 13.89, 14.6], [12.34, 12.89, 11.78], [5.03, 5.19, 1.46], [11.88, 8.79, 5.38], [12.46, 13.92, 8.1], [12.41, 6.82, 1.79]], "Te": [[10.42, 4.41, 10.57], [13.26, 9.85, 7.73], [0.95, 3.44, 2.31], [4.44, 10.2, 10.76], [13.69, 10.99, 2.69], [13.25, 2.31, 8.17], [1.09, 7.43, 0.58], [14.91, 9.04, 11.93], [8.41, 14.66, 3.95], [8.51, 1.97, 7.64], [14.86, 13.66, 14.24], [9.82, 14.84, 6.42], [2.22, 0.91, 9.53], [1.68, 13.61, 12.29], [14.83, 6.82, 13.6], [0.24, 2.04, 12.55], [6.14, 14.04, 9.9], [6.17, 7.54, 2.86], [12.01, 0.57, 11.24], [3.6, 13.62, 4.11], [1.78, 12.01, 0.67], [8.77, 5.08, 0.55], [3.59, 6.74, 14.82], [3.34, 4.75, 3.67], [3.16, 5.66, 11.24], [4.57, 14.28, 6.64], [8.91, 9.87, 12.23], [11.13, 5.96, 14.7], [11.95, 4.4, 3.19], [5.65, 12.36, 13.75], [15.2, 6.18, 8.23], [2.77, 9.71, 12.84], [8.29, 11.55, 1.54], [9.87, 7.52, 7.09], [10.45, 11.25, 5.57], [12.07, 9.68, 12.2], [13.08, 4.84, 11.29], [12.58, 10.37, 0.22], [7.0, 6.11, 13.66], [5.55, 7.14, 11.18], [10.39, 12.68, 9.73], [14.46, 12.89, 9.92], [15.21, 14.86, 6.45], [9.28, 0.4, 12.07], [7.1, 3.64, 12.4], [3.66, 12.86, 9.96], [5.55, 7.95, 7.52], [9.71, 1.51, 1.0], [13.63, 5.18, 5.31], [1.71, 9.27, 8.16], [1.76, 0.83, 3.46], [6.96, 4.3, 8.76], [5.01, 9.81, 14.72], [14.07, 1.84, 1.11], [12.33, 14.75, 4.32], [3.72, 10.35, 1.9], [0.5, 8.2, 4.44], [5.94, 0.2, 12.46], [6.59, 12.19, 6.99], [1.52, 10.83, 4.51], [5.95, 1.55, 5.44], [9.98, 3.6, 5.94], [14.18, 13.7, 2.46], [3.67, 2.69, 0.16], [6.26, 10.79, 4.69], [7.65, 5.82, 4.52], [10.08, 8.04, 2.8], [5.61, 14.81, 1.79], [7.4, 3.21, 3.48], [6.28, 1.63, 15.19], [8.97, 13.27, 14.69]]}}, "density": {"method": "The volume that VASP's r²SCAN+rVV10 gave after the learned potential's quench.", "known_error": "It was about 4% under the measured density in 32 chalcogenide glasses and films.", "g_per_cm3": 5.59}, "thermal_conductivity": {"method": "Calculated by the harmonic theory of Allen and Feldman, in r²SCAN+rVV10 without spin, by our plane-wave PAW DFT code. That relaxed the cell's atoms again at its volume, to 0.003 eV/Å, and found its force constants by perturbation theory, at 300 eV and Γ. They were interpolated to 4×4×4 wavevectors. The long-ranged forces of the Born charges are left out in this cell, where the filled and empty levels at that k-point, which may be a defect's, lie within 0.5 eV, and the levels there are smeared by 0.05 eV. A mode's diffusivity sums its couplings to the others by the heat flux, and we gave that sum's delta function a Gaussian's standard deviation of 0.27 meV, which is four spacings of the lower half of the modes. The modes have Bose–Einstein statistics, and the structure is frozen at every temperature. Anharmonicity, the long free paths of sound waves, any electrons' heat and a film's interfaces are left out.", "known_error": "It usually reads low, and it failed its check on changes. For about 35 chalcogenide glasses and films at room temperature, it gave a median of about 0.75 of the measured value, and 0.6 to 1.15 for eight in ten. Most bulk selenides read about 0.7, as did Ge₂Sb₂Te₅, the best-measured film, while one laboratory's films and two Te-rich glasses mostly read high. It followed the changes among bulk Ge–Ga–Se glasses, but among like tellurides it did worse than assuming none. Other temperatures are unchecked, and many such glasses soften or crystallise below 600 K.", "at_300_k_w_per_m_k": 0.128, "along_x_y_and_z_at_300_k_w_per_m_k": [0.125, 0.123, 0.136], "by_temperature_w_per_m_k": {"100 K": 0.122, "150 K": 0.125, "200 K": 0.127, "250 K": 0.127, "300 K": 0.128, "400 K": 0.128, "500 K": 0.128, "600 K": 0.128}}, "run_times": ["r²SCAN+rVV10 relaxation, perturbation theory and Allen–Feldman sums in our DFT code (103 atoms): 3,493 s on 16 vCPUs (AMD EPYC)."]}